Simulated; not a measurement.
{"formula": "MnNb2S6", "space_group": "C2/m", "property": "magnetic ordering temperature, exchange couplings and magnons", "method": {"name": "r²SCAN linear response, with a classical Monte Carlo", "program": "The DFT code and UppASD 6.0.2"}, "notes": ["These values belong to the calculated collinear order, which may well not be the real one, and another order would have others.", "The spins are turned slightly, with all the electrons free to relax, and the energy is mapped on E = −Σ J e·e over pairs of unit vectors, so a positive J favours parallel spins.", "The model leaves out anisotropy, which can hold a collinear order against a small gain.", "The Curie–Weiss temperature is much rougher than an ordering temperature, and can have the wrong sign where couplings compete.", "A coupling's neighbours are the number of such pairs that an atom of its first site has, on average.", "With the same couplings, quantum spins S would have mean-field and Curie–Weiss temperatures (S + 1)/S times as large as these classical ones.", "The remaining notes are on the crystal's structure and ground state.", "r²SCAN+rVV10 can choose the wrong magnetic order, or give one to a crystal that really has none."], "caution": "Some of these results are doubtful; see the notes after them.", "structure": {"cell": {"a": 12.068, "b": 3.291, "c": 9.931, "beta": 117.37}, "sites": [["Mn", "2a", 0, 0, 0], ["Nb", "4i", 0.3208, 0, 0.7106], ["S", "4i", 0.0063, 0, 0.2331], ["S", "4i", 0.2121, 0, 0.1227], ["S", "4i", 0.3367, 0, 0.458]], "relaxed_in": "r²SCAN+rVV10", "starting_structure": "a calculated one from the Alexandria database"}, "values": {"neel_temperature_K": null, "mean_field_temperature_K": null, "curie_weiss_temperature_K": -636, "model_keeps_the_order": false, "magnon_bandwidth_meV": null, "mean_spins_with_what_they_induce_μB": {"Mn": 2.95}, "chief_couplings": [{"pair": "Mn–Mn", "distance_Å": 3.29, "neighbours": 2, "spins": "opposed", "J_meV": -39.8}, {"pair": "Mn–Mn", "distance_Å": 6.58, "neighbours": 2, "spins": "parallel", "J_meV": -40.6}, {"pair": "Mn–Mn", "distance_Å": 9.09, "neighbours": 2, "spins": "parallel", "J_meV": 2.6}, {"pair": "Mn–Mn", "distance_Å": 9.09, "neighbours": 2, "spins": "opposed", "J_meV": 0.3}, {"pair": "Mn–Mn", "distance_Å": 9.87, "neighbours": 2, "spins": "opposed", "J_meV": -5.1}, {"pair": "Mn–Mn", "distance_Å": 10.21, "neighbours": 2, "spins": "parallel", "J_meV": -2.0}, {"pair": "Mn–Mn", "distance_Å": 10.21, "neighbours": 6, "spins": "67% opposed", "J_meV": 0.0}, {"pair": "Mn–Mn", "distance_Å": 13.17, "neighbours": 2, "spins": "parallel", "J_meV": 2.0}]}, "ground_state": {"method": "r²SCAN+rVV10", "program": "dft", "energy_above_hull_meV_per_atom": 77, "magnetic_order": "antiferromagnetic"}, "notes_on_the_results": {"notes": ["With all its spins parallel, the crystal lies 34 meV per spin above this order in r²SCAN+rVV10, which is far less than in the model. So its spins don't follow the model, and none of these values can be relied on.", "In this calculation it is an insulator, with a gap of 0.16 eV. That is judged on a k-mesh, between whose points so narrow a gap may close.", "All of one atom's couplings add up to: Mn +6.25 meV. In such a sum each counts as positive where it favours this order. The model fades them out between 7 and 14 Å, and each sum is of the faded ones, though the chief couplings are given whole. Pairs that the crystal's symmetry relates have different couplings in this order, which no Heisenberg model on a rigid lattice would give. The couplings are therefore averaged, and then add up to: Mn +5.11 meV. In the model, parallel spins lie 85 meV per spin above this order, with the structure held.", "Cooled in UppASD, the model ends in a spiral or canted state, 44 meV per spin below this order. That gain is 94.5% of the cooled state's energy. In that state the Mn–Mn pairs at 3.29 Å that are opposed in this order have a mean cosine of −0.18, and the Mn–Mn pairs at 6.58 Å that are parallel in this order have a mean cosine of −0.94. That is for the averaged couplings. With those that were calculated, a small turn lowers this order's energy markedly, so a canted state or another order may lie lower.", "In a classical Monte Carlo (UppASD) the cooled state orders at 106 K, against 358 K in mean field. Since that state isn't the collinear order that was calculated, neither of its temperatures is given as a value. Couplings from small turns may not hold so far from the calculated order, so they suggest only that turning some spins would lower it. In one direction its order has next to no stiffness, since its layers or chains are hardly coupled or since couplings cancel, and a lone layer or chain of such spins never quite orders. So the Monte Carlo's figure is only an estimate: the temperature at which the order spreads across the finite sample that was simulated, or across one of its layers. Whether and where the real crystal orders would depend on its anisotropy and on quantum fluctuations, which are left out.", "The response is on a k-mesh of 80 points, with a smearing of 0.05 eV. The DFT code warned that this smearing is too wide for a gap on that mesh, so the couplings may be far from those at 0 K.", "For Cr, Mn, Fe and Ni, r²SCAN's couplings are usually too strong (judging by Alaei et al., arXiv:2504.15764). Classical spins order too low, which partly hides that in the temperature.", "The remaining notes are on the crystal's structure and ground state.", "Calculated moments can open a gap as narrow as this crystal's in one that is really a metal, as r²SCAN's do in TaSe₂, though a real gap may also be wider."]}, "run_times": {"this_property": ["r²SCAN single point (18 atoms, 48 k-points, spin-polarised, light settings): 6 s on 16 vCPUs (AMD EPYC).", "r²SCAN single point with exchange couplings (18 atoms, 80 k-points, spin-polarised): 5.1 min on 16 vCPUs (Intel Xeon).", "UppASD, classical Heisenberg Monte Carlo temperature scan with the model's ground state (2 spins and 70 couplings per cell, supercells of some thousands of spins): 3.2 min on 2 vCPUs (AMD EPYC).", "Together these used 90 vCPU-minutes."]}}